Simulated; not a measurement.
{"formula": "La3Ga", "space_group": "Pm-3m", "property": "surface energy and work function", "of": {"face": "(1 0 0)", "termination": "half a plane of La, with LaGa at 2.47 Å beneath it as cut"}, "method": {"name": "r²SCAN on a slab", "program": "dft", "known_error": "In our r²SCAN tests, work functions were 0.2 eV too low on average and up to 0.7 (37 faces of 16 crystals), and five elements' mean surface energies within 21% of measurement; compounds' are untested."}, "notes": ["The surface stress is rough: in our test on one face of a metal, it went from 0.8 to 1.9 N/m with the mesh and the thickness.", "The cut leaves half of one plane on each side, and a face that ends in a whole plane can have very different values.", "The cut breaks 24.7 La–La (3.49 Å) and 16.4 La–Ga (3.49 Å) bonds per nm², for the two new faces together.", "The slab is bare and stoichiometric. A learned potential (PET-OMat) chose its cut and starting positions, from which r²SCAN relaxed it. A reconstruction may have been missed, and no other thickness was tried.", "The remaining notes are on the crystal's structure and ground state.", "A real form can lie above another if it is made at high pressure or temperature. DFT can also misrank two forms, as r²SCAN puts rutile above anatase, and hcp Co above bcc."], "structure": {"cell": {"a": 4.933}, "sites": [["La", "3c", 0, 0.5, 0.5], ["Ga", "1a", 0, 0, 0]], "relaxed_in": "r²SCAN", "starting_structure": "a calculated one from the Materials Project", "slab": {"atoms": 24, "thickness_A": 14.8, "surface_cell": {"a": 6.98, "b": 6.98, "gamma": 90.0}}}, "values": {"surface_energy_J_per_m2": 0.93, "work_function_eV": 2.67, "tensile_surface_stress_averaged_over_directions_N_per_m": 1.1, "outer_atoms_move_out_from_slab_middle_A": {"La": -0.45}}, "ground_state": {"method": "r²SCAN", "program": "dft", "energy_above_hull_meV_per_atom": 72, "magnetic_order": "none"}, "notes_on_the_results": {"notes": ["Another cut of this face gives 0.79 J/m², as the mean of its two sides.", "The remaining notes are on the crystal's structure and ground state.", "The crystal lies 72 meV per atom above another structure of this formula, one from our own calculations in space group P2_1/c."]}, "run_times": {"this_property": ["The learned potential PET-OMat, first guess at the structure, which DFT may not use (4 atoms): 10 s on 4 vCPUs (AMD EPYC).", "The learned potential PET-OMat, screening and relaxations of candidate slabs, 3 runs (at most 112 atoms): from 26 s (1 face) to 2.6 min (9 faces) on 16 vCPUs, summing to 3.5 min.", "r²SCAN relaxation in a fixed cell, 4 runs (cell with vacuum): from 13 s (12 atoms, 64 k-points, 4 steps) to 1.8 min (16 atoms, 48 k-points, 8 steps) on 16 vCPUs (AMD EPYC), summing to 3.6 min.", "r²SCAN single point, 3 runs (cell with vacuum): from 18 s (20 atoms, 64 k-points) to 75 s (16 atoms, 88 k-points) on 16 vCPUs (AMD EPYC), summing to 2.7 min.", "r²SCAN single point, 5 runs: from 16 s (4 atoms, 1,694 k-points) to 41 s (12 atoms, 121 k-points, cell with vacuum) on 4 vCPUs (AMD EPYC), summing to 2.6 min.", "Together these used 2.8 vCPU-hours.", "These runs were for 4 cuts of its faces together."]}}